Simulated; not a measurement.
{"formula": "Pd5Cu2Bi", "space_group": "I4/mmm", "property": "optical response and colour of a metal", "method": {"name": "r²SCAN", "program": "dft", "known_error": "In our tests on 21 metals, its reflectance near 633 nm missed the measured one by 4 percentage points in the median, but by 19 to 28 in copper, TiN and AuAl₂, and in an earlier test by 38 in VN."}, "notes": ["The spectrum is that of independent particles, without local fields or spin–orbit coupling. The free electrons' damping isn't calculated, but taken as 0.1 eV. The transitions between bands are smeared by 0.1 eV, and their lifetimes, which would smooth peaks and dips, are left out.", "A reflectance is a flat surface's at normal incidence, and the colour is that of its mirror reflection in daylight. They and ε are means over polarisations. The film is free-standing and has that mean ε, and the sunlight is AM1.5G. The sphere is far smaller than the wavelength, and a value for a range is a mean over photon energy.", "r²SCAN puts the filled d bands of Cu too high, so any transitions from them begin too low, in a true metal by some tenths of an eV.", "The lowest plasmon is taken as the first energy at which ε₁ rises through zero with an ε₂ under 2, or under 5 if that zero is sharp."], "structure": {"cell": {"a": 4.104, "c": 14.396}, "sites": [["Pd", "2a", 0, 0, 0], ["Pd", "8g", 0, 0.5, 0.1399], ["Cu", "4e", 0, 0, 0.2486], ["Bi", "2b", 0, 0, 0.5]], "relaxed_in": "r²SCAN", "starting_structure": "a guess, made by putting other elements into another crystal's structure, and relaxing or resizing it with learned potentials"}, "values": {"unscreened_plasma_energy_of_free_electrons_eV": 4.18, "least_unscreened_plasma_energy_over_polarisations_eV": 4.04, "polarisation_of_plasmon_and_onset": "none, as they are those of the mean ε", "lowest_plasmon_eV": null, "interband_onset_eV": null, "reflectance_percent": {"450 nm": 59, "550 nm": 63, "633 nm": 64, "650 nm": 64}, "permittivity_at_633_nm": {"ε1": -7.7, "ε2": 25}, "interband_ε2": {"0.5 eV": 56, "0.75 eV": 49, "1 eV": 55, "1.25 eV": 41, "1.5 eV": 30, "2 eV": 24, "3 eV": 10, "5 eV": 6.2}, "plasmonic_quality_−ε1/ε2_at_633_nm": 0.31, "colour_CIELAB": {"L*": 84, "a*": -1, "b*": 4, "C*": 4}, "sunlight_absorbed_by_an_opaque_piece_percent": 36, "daylight_through_a_10_nm_film_percent": 20, "width_of_hyperbolic_range_eV": 0.0, "absorption_of_a_small_sphere_in_water_um2_per_um3": {"400 to 700 nm": 17, "700 to 1350 nm": 4.0}, "mean_interband_ε2_from_800_to_2500_nm": 45}, "ground_state": {"method": "r²SCAN", "program": "dft", "energy_above_hull_meV_per_atom": 0, "magnetic_order": "none"}, "notes_on_the_results": {"notes": ["The free electrons' plasma energy is 4.18 eV (4.0 across c and 4.4 along c). The mean ε₁ first rises through zero at 0.69 eV, but with an ε₂ of 50 that is too damped to count as a plasmon. The mean ε has no plasmon up to 24 eV.", "Up to 8 eV, the mean ε₂ of the transitions between bands has a local peak of 57 at 0.9 eV. It is already over 1 at 0.3 eV, the lowest energy that is looked at, so no onset is given.", "At 633 nm, depending on the polarisation, it reflects 63% across c and 66% along c, a contrast of 3 points.", "The absorption of a small sphere of it in water has no strong, clear peak between 0.5 and 5 eV, but rises to 72 μm² per μm³ by 5 eV. The sphere's plasmon needs ε₁ near −3.5 and a small ε₂.", "From 7.58 eV to 7.87 eV, ε₁ is negative for one polarisation and positive for another, and that is the widest of several such stretches. But to count as hyperbolic it has to be larger in size than ε₂ in both, and no such range is 0.05 eV wide. Within that stretch it comes nearest at 7.68 eV, where ε is 0.13 + 3.3i across c and −0.11 + 3.2i along c."]}, "run_times": {"this_property": ["r²SCAN single point with independent-particle optics (8 atoms, 512 k-points, 136 bands, k·p interpolation between the k-points): 98 s on 4 vCPUs (AMD EPYC)."]}}